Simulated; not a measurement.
{"formula": "Zn3(BO3)2", "space_group": "C2/c", "property": "effective masses", "method": {"name": "r²SCAN without spin–orbit coupling or phonons, as the bare bands' conductivity masses, averaged over each edge's carriers at 300 K", "program": "The DFT code and BoltzTraP2 26.3.1", "known_error": "We have no test on bands as narrow as its holes', whose masses depend strongly on the functional, and whose real carriers often hop as small polarons, while in our tests the electrons' masses of 12 semiconductors were 8% off HSE06's."}, "notes": ["A carrier's mass is the harmonic mean over directions.", "The distance to the next band is the least at one k-point, among the states within 0.1 eV of the edge.", "Values are capped at 50 mₑ. A heavier mass is only rough, and the interpolation's noise can make it far too light.", "Coordinates of k are in the reciprocal axes of the conventional cell.", "The remaining notes are on the crystal's structure and ground state.", "The gap in r²SCAN is typically 20 to 30% too narrow, by our tests."], "structure": {"cell": {"a": 23.779, "b": 5.034, "c": 8.407, "beta": 103.23}, "sites": [["Zn", "8f", 0.0499, 0.1754, 0.1771], ["Zn", "8f", 0.1271, 0.3166, 0.8795], ["Zn", "8f", 0.2091, 0.3081, 0.211], ["B", "8f", 0.0654, 0.3231, 0.538], ["B", "8f", 0.1871, 0.1851, 0.5196], ["O", "8f", 0.0364, 0.1977, 0.3994], ["O", "8f", 0.0805, 0.1812, 0.6812], ["O", "8f", 0.0811, 0.4131, 0.0404], ["O", "8f", 0.1629, 0.3244, 0.3788], ["O", "8f", 0.1843, 0.0876, 0.0199], ["O", "8f", 0.2153, 0.3154, 0.6596]], "relaxed_in": "r²SCAN", "starting_structure": "a measured one from the Crystallography Open Database"}, "values": {"electron_mass_mₑ": 0.45, "electron_masses_by_direction_mₑ": {"at 4° from the normal to the ab plane": 0.43, "along b": 0.45, "at 4° from a": 0.47}, "electron_density_of_states_mass_mₑ": 0.44, "effective_density_of_conduction_states_at_300_K_per_cm3": 7.4e+18, "conduction_bottom_at": "Γ", "distance_to_the_next_conduction_band_eV": 1.19, "hole_mass_mₑ": 4.4, "hole_masses_by_direction_mₑ": {"along b": 2.3, "along c": 4.0, "normal to the bc plane": "over 50"}, "hole_density_of_states_mass_mₑ": 5.2, "effective_density_of_valence_states_at_300_K_per_cm3": 3e+20, "valence_top_at": "zone-boundary point k = (0.5, 0.5, 0)", "distance_to_the_next_valence_band_eV": 0.05}, "ground_state": {"method": "r²SCAN", "program": "dft", "energy_above_hull_meV_per_atom": 28, "magnetic_order": "none"}, "notes_on_the_results": {"notes": ["Holes, whose edge lies at the zone-boundary point k = (0.5, 0.5, 0): 2.31 mₑ along b, 3.95 along c and 2900 normal to the bc plane, with a harmonic mean of 4.37. Their density-of-states mass, with all bands and valleys, is 5.17 mₑ. At the edge's own wavevector, the next band lies 0.13 eV lower. Among the states within 0.1 eV of the edge, that vertical distance falls to about 0.05 eV."]}, "run_times": {"this_property": ["r²SCAN single point with band energies, 6 runs (44 atoms, 25 k-points): from 7 s (bands at 1 k-point) to 97 s (bands at 320 k-points) on 16 vCPUs (AMD EPYC), summing to 4.6 min.", "BoltzTraP2, band interpolation and Boltzmann transport (44 atoms, 7 bands, 480 irreducible k-points): 5 s on 4 vCPUs (Intel Xeon).", "Together these used 74 vCPU-minutes."]}}